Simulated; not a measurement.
{"formula": "Ag2MgGeTe4", "space_group": "I-42m", "property": "phonon spectrum", "method": {"name": "harmonic phonons by finite displacements in r²SCAN+rVV10", "program": "The DFT code for the forces and phonopy 4.13 for the interpolation, with our own scripts for the force constants and sums", "known_error": "In our tests of r²SCAN on insulators without moments, the highest optical frequency at Γ, without any longitudinal shift, was typically 1.3% from the measured one (91 crystals) and the entropy at 298 K 1.2% (62), with nine in ten within about 6 and 4%, but one soft polar mode was 30% too low."}, "notes": ["The force constants are from frozen waves at 4 distinct wavevectors, on a superlattice that is at least 12 Å across.", "The LO–TO splitting is from Born charges and ε∞ found by perturbation theory with r²SCAN.", "The optical frequencies at Γ are without the shift of the longitudinal modes.", "The sums over the modes are given whether or not the crystal survives to each temperature, and leave out anharmonicity and thermal expansion.", "An instability between the calculated wavevectors could be missed, as could a weak one to a uniform strain.", "The Debye temperature is that of a Debye spectrum with the same mean frequency, and can lie far from the usual one, which rests on the sound waves.", "The dispersion's lines are in the reciprocal axes of the conventional cell, and run from Γ up to the wave that doubles the primitive cell. A point with * is interpolated, which is least sure for the lowest branches, and can make a real mode imaginary. At ζ = 0 the longitudinal modes have their shift for that direction.", "Wavevectors q are in the reciprocal axes of the conventional cell.", "The values leave out spin–orbit coupling.", "The remaining notes are on the crystal's structure and ground state.", "The ground state's two gaps alone don't show whether spin–orbit coupling has inverted the bands.", "r²SCAN+rVV10 puts Cu's and Ag's filled d levels too high, so such a compound's gap is typically 0.6 to 1.1 eV too narrow, and can close.", "With spin–orbit coupling a gap in r²SCAN+rVV10 is usually too narrow, unless the bands are inverted, so it needn't be nearer the real one than the gap without."], "structure": {"cell": {"a": 6.314, "c": 12.623}, "sites": [["Ag", "4d", 0, 0.5, 0.25], ["Mg", "2a", 0, 0, 0], ["Ge", "2b", 0, 0, 0.5], ["Te", "8i", 0.2353, 0.2353, 0.3769]], "relaxed_in": "r²SCAN+rVV10", "starting_structure": "a calculated one, made by putting other elements into a structure from the Materials Project or the Crystallography Open Database and relaxing it with the learned potential PET-OMat"}, "values": {"has_imaginary_modes": false, "highest_frequency_cm-1": 260, "optical_frequencies_at_gamma_cm-1": [27, 27, 34, 55, 55, 74, 114, 120, 122, 125, 125, 138, 138, 138, 157, 209, 209, 209, 228, 228, 252], "highest_longitudinal_frequency_at_gamma_cm-1": 260, "frequencies_at_zone_boundary_cm-1": {"q = (0, 0, 1)": [18, 24, 24, 39, 39, 46, 46, 60, 75, 79, 125, 125, 131, 135, 139, 139, 142, 150, 209, 211, 211, 233, 233, 259], "q = (1/2, 1/2, 0)": [19, 26, 32, 33, 34, 43, 49, 51, 99, 102, 107, 111, 130, 136, 140, 144, 145, 149, 213, 214, 224, 228, 233, 242], "q = (1/2, 0, 1/2)": [26, 27, 33, 36, 50, 50, 56, 75, 80, 97, 104, 114, 124, 136, 138, 142, 148, 148, 212, 213, 217, 228, 235, 239]}, "dispersion_cm-1": {"(ζ, 0, 0)": {"ζ = 0": [0, 0, 0, 27, 27, 34, 55, 55, 74, 114, 120, 122, 125, 125, 138, 138, 141, 157, 209, 209, 215, 228, 241, 252], "ζ = 1/4*": [19, 22, 33, 33, 34, 45, 53, 54, 75, 111, 114, 117, 124, 129, 139, 140, 143, 155, 210, 210, 216, 229, 240, 243], "ζ = 1/2*": [24, 30, 32, 36, 47, 52, 56, 76, 79, 98, 102, 118, 121, 134, 139, 144, 145, 149, 212, 213, 217, 228, 234, 239], "ζ = 3/4*": [22, 26, 28, 40, 45, 49, 52, 66, 79, 85, 113, 123, 126, 138, 139, 141, 142, 149, 209, 213, 214, 231, 235, 248], "ζ = 1": [18, 24, 24, 39, 39, 46, 46, 60, 75, 79, 125, 125, 131, 135, 139, 139, 142, 150, 209, 211, 211, 233, 233, 259]}, "(ζ, ζ, 0)": {"ζ = 0": [0, 0, 0, 27, 27, 34, 55, 55, 74, 114, 120, 122, 125, 125, 138, 138, 141, 157, 209, 209, 215, 228, 241, 252], "ζ = 1/8*": [12, 17, 28, 30, 34, 36, 53, 55, 75, 113, 115, 119, 124, 128, 138, 139, 143, 156, 209, 210, 215, 229, 240, 248], "ζ = 1/4*": [20, 31, 33, 35, 37, 46, 47, 57, 80, 104, 114, 115, 123, 131, 139, 141, 146, 153, 212, 212, 216, 231, 237, 240], "ζ = 3/8*": [23, 26, 35, 35, 42, 42, 48, 51, 92, 101, 110, 112, 127, 134, 139, 143, 148, 148, 213, 214, 221, 232, 233, 239], "ζ = 1/2": [19, 26, 32, 33, 34, 43, 49, 51, 99, 102, 107, 111, 130, 136, 140, 144, 145, 149, 213, 214, 224, 228, 233, 242]}, "(0, 0, ζ)": {"ζ = 0": [0, 0, 0, 27, 27, 34, 55, 55, 74, 116, 120, 122, 125, 125, 138, 138, 138, 157, 209, 209, 210, 228, 228, 260], "ζ = 1/4*": [11, 11, 21, 28, 28, 32, 54, 54, 72, 111, 123, 124, 125, 125, 138, 138, 139, 157, 209, 209, 210, 228, 228, 259], "ζ = 1/2*": [19, 19, 27, 32, 32, 41, 51, 51, 67, 103, 125, 125, 127, 128, 139, 139, 140, 155, 210, 210, 210, 230, 230, 259], "ζ = 3/4*": [21, 23, 23, 37, 37, 48, 48, 60, 63, 91, 125, 125, 130, 133, 139, 139, 141, 152, 209, 211, 211, 232, 232, 259], "ζ = 1": [18, 24, 24, 39, 39, 46, 46, 60, 75, 79, 125, 125, 131, 135, 139, 139, 142, 150, 209, 211, 211, 233, 233, 259]}}, "density_of_states": {"bin_width_cm-1": 20, "percent_of_modes": [1, 17, 14, 4, 4, 10, 14, 12, 0, 0, 12, 11, 2]}, "mean_frequency_cm-1": 121, "mean_frequency_by_element_cm-1": {"Ag": 82, "Mg": 210, "Ge": 175, "Te": 105}, "debye_temperature_of_the_mean_frequency_K": 232, "widest_gap_cm-1": 52, "branch_groups": [{"branches": 18, "range_cm-1": [0, 157], "kinetic_energy_percent": {"Te": 60, "Ag": 33}}, {"branches": 6, "range_cm-1": [209, 260], "kinetic_energy_percent": {"Mg": 43, "Ge": 36, "Te": 20}}], "zero_point_energy_meV_per_atom": 22.5, "vibrational_free_energy_meV_per_atom": {"50 K": 20, "100 K": 12, "200 K": -17, "298 K": -58, "600 K": -228, "1000 K": -512}, "vibrational_entropy_J_per_K_mol_atoms": {"50 K": 9.9, "100 K": 20.6, "200 K": 35.3, "298 K": 44.7, "600 K": 61.8, "1000 K": 74.5}, "isochoric_heat_capacity_J_per_K_mol_atoms": {"50 K": 11.9, "100 K": 18.8, "200 K": 23.0, "298 K": 24.0, "600 K": 24.7, "1000 K": 24.9}, "isochoric_specific_heat_at_298_K_J_per_g_K": 0.233, "mean_on_site_force_constant_N_per_m": {"Ag": 57, "Mg": 68, "Ge": 153, "Te": 108}, "rms_displacement_along_one_axis_at_298_K_Å": {"Ag": 0.195, "Mg": 0.157, "Ge": 0.122, "Te": 0.144}, "rms_displacement_along_one_axis_at_0_K_Å": {"Ag": 0.055, "Mg": 0.066, "Ge": 0.045, "Te": 0.044}, "rms_displacement_by_axis_at_298_K_Å": {"Ag": {"c": 0.195, "perpendicular to c": 0.195}, "Mg": {"c": 0.172, "perpendicular to c": 0.148}, "Ge": {"c": 0.119, "perpendicular to c": 0.123}, "Te": {"c": 0.138, "perpendicular to c": 0.147}}}, "ground_state": {"method": "r²SCAN+rVV10", "program": "dft", "energy_above_hull_meV_per_atom": 37, "magnetic_order": "none"}, "notes_on_the_results": {"notes": ["The zone's boundary is listed only where a wave doubles the cell. The softest mode there has 62% of its kinetic energy on Ag and 38% on Te. Ag moves furthest."]}, "run_times": {"this_property": ["r²SCAN+rVV10 single point (8 atoms, 256 k-points): 24 s on 4 vCPUs (AMD EPYC).", "r²SCAN+rVV10 single point, 34 runs: from 18 s (8 atoms, 256 k-points) to 67 s (16 atoms, 128 k-points) on 16 vCPUs (AMD EPYC), summing to 21 min.", "r²SCAN DFPT permittivity and Born charges with their ground state (8 atoms, 147 k-points, further k-points of its own for the field's response): 37 s on 16 vCPUs (AMD EPYC).", "phonopy, phonon spectrum and thermal properties from given force constants (8 atoms): 2 s on 4 vCPUs (AMD EPYC).", "phonopy, phonon density of states from given force constants (8 atoms): 2 s on 4 vCPUs (AMD EPYC).", "phonopy, phonon dispersion from given force constants (8 atoms): 1 s on 4 vCPUs (AMD EPYC).", "Together these used 5.8 vCPU-hours."]}}